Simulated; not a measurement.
{"formula": "La3Pd2Cu3", "space_group": "Cmcm", "property": "orbital make-up of the electronic states", "method": {"name": "r²SCAN, with Löwdin's projections of the states", "program": "our DFT code", "known_error": "In our tests on 61 crystals, our DFT code and VASP agreed within 0.05 eV on a centre and 1 point on a share nine times in ten, but another choice of orbitals often changes a share by 10 to 60% of itself, and typically moves a centre by 0.1 eV, or by 0.3 for an early metal's d and 0.7 for a metal's p."}, "notes": ["Our DFT code projects the states on free atoms' orbitals, made orthogonal by Löwdin's method, and our own script averages over energy, so counts and shares are approximate.", "A shell's centre is the mean energy of the middle 80% of its filled states, over all its element's atoms, and its marks are the means around their 10% and 90% points. Its count includes its share of the bonds, so a formally empty shell has one too.", "Energies are from the Fermi level, and states are counted down to −12 eV, or −17 for La 5d. A shell may have gaps between its marks, so its centre is a mean and needn't be a level. Weight in a distant band can pull a mark far out, and the centre too.", "Densities of states are of both spins, and are converged to about 5%, except beside narrow peaks and in dips. Those at the Fermi level are averaged over about 0.1 eV, so beside a steep edge they take in its tail.", "The rest of the states lies in shells that aren't named, such as most elements' outer s, or in no orbital, as between the atoms. Most metals' empty p shells aren't projected on, so their neighbours' counts and shares take in part of that weight.", "The d shell of La is wide enough to take in part of the neighbours' states, so its weight in the filled states and at the Fermi level can be too high.", "The f shell of La is empty in the free atom, so its count is mixed in from other states, and its weight in the filled states and at the Fermi level depends much on the projection."], "values": {"filled_shells": {"La 5d": {"electrons_per_atom": 2.2, "centre_eV": -2.22, "lower_mark_eV": -4.5, "upper_mark_eV": -0.2}, "La 4f": {"electrons_per_atom": 0.2, "centre_eV": -2.17, "lower_mark_eV": -4.0, "upper_mark_eV": -0.2}, "Pd 4d": {"electrons_per_atom": 9.3, "centre_eV": -3.39, "lower_mark_eV": -4.3, "upper_mark_eV": -2.2}, "Cu 3d": {"electrons_per_atom": 9.7, "centre_eV": -3.02, "lower_mark_eV": -3.9, "upper_mark_eV": -2.2}}, "states_at_the_fermi_level_per_eV_per_atom": 0.63, "mean_states_per_eV_per_atom_in_ranges_from_the_fermi_level": {"−1.5 to 0 eV": 0.47, "−0.3 to 0 eV": 0.58, "0 to 0.3 eV": 0.68, "0 to 1.5 eV": 0.96}, "shares_at_the_fermi_level_percent": {"La 5d": 61, "La 4f": 5, "Pd 4d": 5, "Cu 3d": 4, "the rest": 25}, "states_at_the_fermi_level_per_eV_per_atom_of_its_element": {"La 5d": 1.03, "La 4f": 0.087, "Pd 4d": 0.11, "Cu 3d": 0.076}}, "structure": {"cell": {"a": 4.214, "b": 10.772, "c": 15.954}, "sites": [["La", "4c", 0, 0.1098, 0.25], ["La", "8f", 0, 0.3777, 0.0898], ["Pd", "8f", 0, 0.3205, 0.6164], ["Cu", "4c", 0, 0.8229, 0.25], ["Cu", "8f", 0, 0.0856, 0.0491]], "relaxed_in": "r²SCAN", "starting_structure": "a calculated one from the Alexandria database"}, "ground_state": {"method": "r²SCAN", "program": "our DFT code", "energy_above_hull_meV_per_atom": 29, "magnetic_order": "none"}, "notes_on_the_results": {"notes": ["Within 1.5 eV of the Fermi level the density of states, per eV and atom and averaged over about 0.1 eV, is highest (1.37) at +1.10 eV. Within 1.5 eV of the Fermi level it is lowest (0.36) at −0.75 eV."]}, "run_times": {"this_property": ["Our DFT code, r²SCAN single point with density of states (16 atoms, 243 k-points, 1,445-point k-mesh for the density of states): 88 s on 16 vCPUs (AMD EPYC)."]}}